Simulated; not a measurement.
{"formula": "V2Ru3Pt3", "space_group": "Pmmm", "property": "magnetic ground state among collinear orders", "method": {"name": "r²SCAN", "program": "dft", "known_error": "On metals of V to Ni other than oxides and halides in our tests, it told rightly whether a magnet has a net moment or is an antiferromagnet in 82 of 96, made strong magnets' net moments 14% too large on average, and gave moments to 13 of 22 that have no magnetic order. Its competing phases and elements may have used any of our builds. Put on one zero, their energies agreed within 0.13 meV per atom in nine of ten, but about one magnetic run in fifty ended in another state."}, "notes": ["The values leave out spin–orbit coupling."], "structure": {"cell": {"a": 3.81, "b": 3.877, "c": 7.541}, "sites": [["V", "2q", 0, 0, 0.2417], ["Ru", "1b", 0.5, 0, 0], ["Ru", "1d", 0.5, 0, 0.5], ["Ru", "1e", 0, 0.5, 0], ["Pt", "1g", 0, 0.5, 0.5], ["Pt", "2t", 0.5, 0.5, 0.2488]], "relaxed_in": "r²SCAN", "starting_structure": "a calculated one from the Alexandria database"}, "values": {"magnetic_order": "none", "kind_of_order_is_decided_in_this_method": true, "net_moment_μB_per_formula_unit": 0.0}, "ground_state": {"method": "r²SCAN", "program": "dft", "energy_above_hull_meV_per_atom": 7}, "notes_on_the_results": {"notes": ["No lower state came from starting with parallel or opposed spins."]}}